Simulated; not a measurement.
{"formula": "Cs3PaSn2S6", "space_group": "C2/m", "property": "Mössbauer parameters", "of": {"nucleus": "119Sn"}, "method": {"name": "r²SCAN+rVV10", "program": "dft", "known_error": "In our tests its isomer shifts missed 27 measured ones by 0.12 mm/s on average, and its splittings were typically a quarter off, and too large for tin(II)."}, "notes": ["The parameters are for atoms at rest. Velocities are for the γ ray of 23.87 keV. The splitting has the sign of eQVzz, for the excited level's tabulated quadrupole moment Q of −132 mb (Stone, IAEA, INDC(NDS)-0833, 2021).", "The isomer shift is against CaSnO₃ or SnO₂, from the density at the nucleus by a straight line that is fitted to the measured shifts of 27 sites. How well it ranks similar crystals hasn't been tested.", "Spin–orbit coupling is left out, which can move the gradients at and beside Pa and Sn. In our tests it moved some heavy elements' by next to nothing, and Bi's in Bi₂Se₃ by over half.", "Where the asymmetry is near 1, the signs and Vzz's axis say little.", "The remaining notes are on the crystal's structure and ground state.", "Few compounds of Pa have been made, so a missing competing phase is likelier than usual.", "The gap in r²SCAN+rVV10 is typically 20 to 30% too narrow, by our tests.", "With spin–orbit coupling a gap in r²SCAN+rVV10 is usually too narrow, so it needn't be nearer the real one than the gap without."], "structure": {"cell": {"a": 7.319, "b": 12.618, "c": 8.192, "beta": 106.98}, "sites": [["Cs", "2a", 0, 0, 0], ["Cs", "4g", 0, 0.3221, 0], ["Pa", "2d", 0, 0.5, 0.5], ["Sn", "4h", 0, 0.1659, 0.5], ["S", "4i", 0.2568, 0, 0.6882], ["S", "8j", 0.2141, 0.3457, 0.682]], "relaxed_in": "r²SCAN+rVV10", "starting_structure": "a calculated one from the Alexandria database"}, "values": {"sites": {"Sn": {"isomer_shift_mm_per_s": 3.93, "quadrupole_splitting_mm_per_s": 0.06, "Vzz_1e21_V_per_m2": -0.64, "asymmetry": 0.9, "Vzz_axis": "at 38° to its shortest bond (to S)"}}}, "ground_state": {"method": "r²SCAN+rVV10", "program": "dft", "energy_above_hull_meV_per_atom": 23, "magnetic_order": "none"}, "notes_on_the_results": {"notes": ["By Löwdin's projections, Sn's valence shell holds 1.89 s and 1.54 p electrons, of which the p orbital along the axis of Vzz holds 0.52 electrons, and the two across it 0.51 each on average. These counts move charge from anions to cations, so they compare only between sites with like neighbours, and to about 0.03 electron. In our tests an imbalance of under 0.2 electron followed the gradient poorly. In a few test crystals an s electron was worth about +3.6 mm/s of shift, and a p electron −0.4."]}, "run_times": {"this_property": ["r²SCAN+rVV10 single point with electric field gradients (12 atoms, 5×5×5 k-mesh): 17 s on 16 vCPUs (Intel Xeon).", "r²SCAN+rVV10 single point (12 atoms, 5×5×5 k-mesh): 20 s on 16 vCPUs (Intel Xeon).", "Together these used 9.9 vCPU-minutes."]}}